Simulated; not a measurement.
{"formula": "RaLa2Fe2O7", "space_group": "I4/mmm", "property": "effective masses", "method": {"name": "r²SCAN+U without spin–orbit coupling or phonons, as the bare bands' conductivity masses, averaged over each edge's carriers at 300 K", "program": "The DFT code and BoltzTraP2 26.3.1", "known_error": "We have no test on magnets or on bands as narrow as its electrons', whose masses depend strongly on the functional and the U, and whose real carriers often hop as small polarons."}, "notes": ["A carrier's mass is the harmonic mean over directions.", "The distance to the next band is the least at one k-point, among the states within 0.1 eV of the edge.", "The masses are averaged over magnetic domains.", "The moments are held in their order, which a real crystal may have lost at 300 K. Another order, even of nearly the same energy, can halve or double a heavy mass.", "Values are capped at 50 mₑ. A heavier mass is only rough, and the interpolation's noise can make it far too light.", "These masses can depend strongly on the U, and with the same U two codes differed by a quarter in one of our tests. Real carriers in such a crystal may hop as small polarons, which are left out.", "The remaining notes are on the crystal's structure and ground state.", "Nearly all the compounds of Ra from which the hull is built are copies of like elements' compounds, so a missing competing phase is likelier than usual.", "In our tests on oxides, the gap in r²SCAN with a U missed measured ones by 0.5 eV on average, and was about as often too wide as too narrow.", "r²SCAN+U can choose the wrong magnetic order, or give one to a crystal that really has none."], "values": {"electron_mass_mₑ": 22, "electron_masses_by_direction_mₑ": {"in the ab plane": 21, "along c": 24}, "electron_density_of_states_mass_mₑ": 29, "effective_density_of_conduction_states_at_300_K_per_cm3": 3.9e+21, "distance_to_the_next_conduction_band_of_its_spin_eV": 0.0, "hole_mass_mₑ": 1.2, "hole_masses_by_direction_mₑ": {"in the ab plane": 0.77, "along c": "over 50"}, "hole_density_of_states_mass_mₑ": 2.8, "effective_density_of_valence_states_at_300_K_per_cm3": 1.2e+20, "distance_to_the_next_valence_band_of_its_spin_eV": 0.0}, "structure": {"cell": {"a": 3.977, "c": 20.769}, "sites": [["Ra", "2a", 0, 0, 0], ["La", "4e", 0, 0, 0.1825], ["Fe", "4e", 0, 0, 0.4026], ["O", "2b", 0, 0, 0.5], ["O", "4e", 0, 0, 0.2945], ["O", "8g", 0, 0.5, 0.1073]], "relaxed_in": "r²SCAN+U (U = 2.5 eV on Fe)", "starting_structure": "a guess, made by putting other elements into another crystal's structure, with its cell estimated from like compounds, by learned potentials and a fit to DFT's volumes"}, "ground_state": {"method": "r²SCAN+U", "program": "dft", "energy_above_hull_meV_per_atom": 0, "magnetic_order": "antiferromagnetic"}, "notes_on_the_results": {"notes": ["Holes: 0.77 mₑ in the ab plane and 55 along c, with a harmonic mean of 1.15. Their density-of-states mass, with all bands and valleys, is 2.85 mₑ. At the edge's own wavevector, the next band of its spin lies 0.08 eV lower. Among the states within 0.1 eV of the edge, that vertical distance falls to zero.", "The magnetic cell is twice as large as the crystal's primitive cell. That folds the bands, so the next band can be the same one, brought from another wavevector."]}, "run_times": {"this_property": ["r²SCAN+U single point with band energies, 7 runs (24 atoms, 128 k-points, spin-polarised): from 41 s (bands at 10 k-points) to 4.0 min (bands at 252 k-points) on 16 vCPUs, summing to 14 min.", "BoltzTraP2, band interpolation and Boltzmann transport (24 atoms, 20 bands, 495 irreducible k-points): 25 s on 4 vCPUs (AMD EPYC).", "Together these used 3.7 vCPU-hours."]}}